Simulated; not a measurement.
{"formula": "SrSeO4", "space_group": "P2_1/c", "property": "vacancy", "of": {"defect": "Se vacancy", "charge": 0}, "method": {"name": "r²SCAN supercell, relaxed in a fixed cell", "program": "dft", "known_error": "In 25 pure metals the vacancy's energy was 0.3 eV from the measured one on average and up to 1.1 eV off, and five vacancies other than O's in compounds with a gap were 0.2 to 1.1 eV too low; no alloy or metallic compound was checked, and of magnetic compounds only two oxides, whose O vacancies were 0.3 and 0.9 eV too high."}, "notes": ["It is in a supercell of 72 atoms that repeats every 10.1 Å.", "In the compound the chemical potential of Se is at most its element's, and wherever it is lower, the vacancy costs less by as much.", "Only the neutral defect was calculated, though in a crystal with a gap a charged one may cost less.", "The remaining notes are on the crystal's structure and ground state.", "The gap in r²SCAN is typically 20 to 30% too narrow, by our tests."], "caution": "Some of these results are doubtful; see the notes after them.", "structure": {"cell": {"a": 6.871, "b": 7.355, "c": 8.665, "beta": 127.03}, "sites": [["Sr", "4e", 0.1787, 0.1567, 0.2795], ["Se", "4e", 0.3085, 0.665, 0.1935], ["O", "4e", 0.1165, 0.6621, 0.6148], ["O", "4e", 0.1913, 0.5047, 0.2469], ["O", "4e", 0.3287, 0.6099, 0.0194], ["O", "4e", 0.4108, 0.2152, 0.1241]], "relaxed_in": "r²SCAN", "starting_structure": "a measured one from the Crystallography Open Database"}, "values": {"formation_energy_with_its_atom_put_in_its_element_eV": 6.37, "element_as": "trigonal Se (space group P3_121)", "change_of_net_moment_muB": 0.0}, "ground_state": {"method": "r²SCAN", "program": "dft", "energy_above_hull_meV_per_atom": 0, "magnetic_order": "none"}, "notes_on_the_results": {"notes": ["With no atom moved, it would take 16.75 eV in a run without spin, and perhaps far less with spin.", "Relaxing moves the nearest atoms: 4 O by between 0.76 Å inwards and 0.08 Å outwards. That counts only the distance from the site, and the whole move is up to 1.91 Å. The distances that shorten by 0.4 Å or more, to under 3.6 Å, are 2 O–O from 2.60 to 1.36 Å, 1 O–Sr from 3.31 to 2.78 Å, 1 O–Sr from 4.96 to 3.21 Å, 1 O–Sr from 4.81 to 3.31 Å, 1 O–O from 2.73 to 1.72 Å, 1 O–Se from 4.21 to 3.51 Å and 6 more, which may include new bonds. One further O atom moves by 0.6 Å.", "The crystal's gap in r²SCAN is 4.67 eV, and the vacancy leaves 2.0 electrons in it, about 1.1 eV above the valence band, and 2.0 electrons in it, about 1.8 eV above the valence band, and 2.0 electrons in it, about 2.7 eV above the valence band.", "A learned potential (PET-OMat) gave DFT its first guess. It also pushed the atoms around this vacancy to look for other minima, and the lowest that it reached in that way led DFT to a higher form. DFT also started from the undistorted crystal, and that gave the form that counts. Ten further starting structures for DFT had a new bond or two between the vacancy's anions, or one anion moved into the empty site. Those gave no clearly lower form. Also relaxed: the same site from a pushed guess, 0.05 eV higher (its largest move is O's 2.20 Å, its shortest new contact is O–O at 1.32 Å and its highest filled level lies about 3.1 eV above the valence band); the same site from a starting structure with bonded anions, 0.07 eV higher (its largest move is O's 1.41 Å, its shortest new contact is O–O at 1.43 Å and its highest filled level lies about 2.1 eV above the valence band); the same site from a starting structure with bonded anions, 0.36 eV higher (its largest move is O's 1.10 Å, its shortest new contact is O–O at 1.37 Å and its highest filled level lies about 2.5 eV above the valence band); the same site from a starting structure with an anion in the empty site, 0.61 eV higher; the same site from a starting structure with an anion in the empty site, 0.65 eV higher; the same site from a starting structure with an anion in the empty site, 0.78 eV higher; the same site from a starting structure with an anion in the empty site, 0.98 eV higher."]}, "run_times": {"this_property": ["The learned potential PET-OMat, relaxations of a supercell with a vacancy (71 atoms, 1 defect position): 3.0 min on 16 vCPUs (AMD EPYC).", "r²SCAN relaxation in a fixed cell, 13 runs (8 k-points): from 41 s (72 atoms, 6 steps) to 97 s (71 atoms, 17 steps) on 16 vCPUs (AMD EPYC), summing to 14 min.", "r²SCAN single point, 28 runs (71 atoms): from 15 s (8 k-points) to 71 s (8 k-points, spin-polarised) on 16 vCPUs (AMD EPYC), summing to 16 min.", "r²SCAN single point, 2 runs (24 atoms): 14 s (24 k-points) and 19 s (54 k-points) on 4 vCPUs (AMD EPYC).", "Together these used 8.9 vCPU-hours.", "Its runs, timed or not, include those on the perfect crystal, but not any shared ones behind its element's energy."]}}